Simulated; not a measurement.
{"formula": "Mg2CdO3", "space_group": "Cc", "property": "second-order optical susceptibility", "method": {"name": "r²SCAN perturbation theory to third order, for the electrons at low frequency with the ions held", "program": "The DFT code, with our own scripts for the figures over directions", "known_error": "In our tests on 17 crystals with gaps over 1.5 eV in r²SCAN, a main entry was typically 15% from the one measured with infrared light and at worst 3 times it, in NaNO₂, and small entries were far rougher."}, "notes": ["The response has local fields but no excitons, and keeps r²SCAN's own gap, which is about 2.2 eV on its k-mesh, though a mesh can miss the band edges.", "d is half of χ⁽²⁾, in Voigt's notation with x along a, y along b and z normal to both. Symmetry, and Kleinman's at low frequency, gives the entries that aren't listed, and all change sign in the inverted crystal.", "A powder's d is Kurtz and Perry's root mean square over orientations, which ignores phase matching. The largest d is a size, without its sign.", "The remaining notes are on the crystal's structure and ground state.", "The gap of an oxide of Zn, Cd, In or tetravalent Sn in r²SCAN is often half the real one."], "caution": "The crystal's structure or ground state is in some doubt; see the notes after the results.", "structure": {"cell": {"a": 5.773, "b": 10.069, "c": 5.73, "beta": 108.78}, "sites": [["Mg", "4a", 0, 0.0827, 0], ["Mg", "4a", 0.0006, 0.2448, 0.4994], ["Cd", "4a", 0.0028, 0.4135, 0.0071], ["O", "4a", 0.3568, 0.0992, 0.1043], ["O", "4a", 0.362, 0.2666, 0.6335], ["O", "4a", 0.4041, 0.4187, 0.1359]], "relaxed_in": "r²SCAN", "starting_structure": "a calculated one from the Alexandria database"}, "values": {"powder_d_pm_per_V": 2.94, "largest_d_with_pump_and_harmonic_polarised_alike_pm_per_V": 5.9, "light_polarised_for_that_d": "at θ = 1° from z and φ = 0° from x", "d_pm_per_V": {"d33": 5.89, "d12": 2.49, "d11": -2.28, "d32": -1.06, "d31": -1.03, "d13": 0.09}, "refractive_indices_for_light_polarised": {"at θ = 15° from z and φ = 180° from x": 1.868, "along b": 1.87, "at θ = 75° from z and φ = 0° from x": 1.874}, "miller_ratio_pm_per_V": 0.188}, "ground_state": {"method": "r²SCAN", "program": "dft", "energy_above_hull_meV_per_atom": 126, "magnetic_order": "none"}, "notes_on_the_results": {"notes": ["Miller's ratio is the powder's d over the cube of the mean linear susceptibility. The run bounds its own numerical error at 0.01 pm/V in an entry of d.", "The remaining notes are on the crystal's structure and ground state.", "Another structure of this formula, one from OQMD in space group P-3m1, lies 72 meV per atom below the crystal."]}, "run_times": {"this_property": ["r²SCAN DFPT Raman tensors and χ⁽²⁾ with their ground state (12 atoms, 4×4×4 k-mesh, 6×6×6 k-mesh for the density and further k-points of its own for the field's response): 4.4 min on 16 vCPUs (AMD EPYC)."]}}